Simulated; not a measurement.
{"formula": "La(HCO2)3", "space_group": "R3m", "property": "electric field gradients and quadrupole couplings", "method": {"name": "r²SCAN", "program": "dft", "known_error": "In our tests on 74 crystals, 83 quadrupole couplings of various elements lay typically 10% from the measured ones, and within 25% four times in five, though small ones can be far off."}, "notes": ["The gradients are for atoms at rest. Vzz is the tensor's principal value of largest size. A coupling is the size of eQVzz/h, for the isotope's tabulated quadrupole moment Q (Stone, IAEA, INDC(NDS)-0833, 2021). A site's number counts its element's sites in the structure's order.", "Our tests had no ²H. Where water or a CH₃, NH₃ or NH₄ group turns, a measured coupling is an average, and can be far smaller.", "The remaining notes are on the crystal's structure and ground state.", "The gap in r²SCAN is typically 20 to 30% too narrow, by our tests."], "values": {"sites": {"La": {"Vzz_1e21_V_per_m2": -3.49, "asymmetry": 0.0, "Vzz_axis": "along c", "isotope": "139La", "quadrupole_coupling_size_MHz": 17.4, "highest_NQR_line_MHz": 3.73}, "H": {"Vzz_1e21_V_per_m2": 2.4, "asymmetry": 0.06, "isotope": "2H", "quadrupole_coupling_size_MHz": 0.166, "highest_NQR_line_MHz": 0.127}, "C": {"Vzz_1e21_V_per_m2": 4.43, "asymmetry": 0.59}, "O1": {"Vzz_1e21_V_per_m2": -12.6, "asymmetry": 0.44, "isotope": "17O", "quadrupole_coupling_size_MHz": 7.78, "highest_NQR_line_MHz": 2.25}, "O2": {"Vzz_1e21_V_per_m2": -10.8, "asymmetry": 0.79, "isotope": "17O", "quadrupole_coupling_size_MHz": 6.66, "highest_NQR_line_MHz": 1.82}}}, "structure": {"cell": {"a": 10.729, "c": 4.171}, "sites": [["La", "3a", 0, 0, 0], ["H", "9b", 0.1616, 0.8384, 0.4569], ["C", "9b", 0.1805, 0.8195, 0.2071], ["O", "9b", 0.135, 0.865, 0.9861], ["O", "9b", 0.248, 0.752, 0.1638]], "relaxed_in": "r²SCAN", "starting_structure": "a calculated one from the Materials Project"}, "ground_state": {"method": "r²SCAN", "program": "dft", "energy_above_hull_meV_per_atom": 123, "magnetic_order": "none"}, "run_times": {"this_property": ["r²SCAN single point with electric field gradients (13 atoms, 320 k-points): 11 s on 4 vCPUs (AMD EPYC)."]}}